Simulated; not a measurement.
{"formula": "Sc5Mg2Cu2In", "space_group": "P4/mbm", "property": "Bader charges", "method": {"name": "r²SCAN, with Bader's analysis of the density", "program": "our DFT code", "known_error": "In our tests on over 100 crystals, our DFT code's and VASP's mean charges of an element differed by 0.01 e in the median, and by about 0.3 e at most, in perchlorates, where our DFT code's match a calculation with all the electrons."}, "notes": ["A Bader charge is not an oxidation state: in a salt it's usually smaller, and in an alloy it also counts how the atoms share the space.", "Our own script averages the atoms' charges, and gives any maximum of the density on a bond between two like atoms of a non-metal or metalloid to those atoms.", "Electrons between the atoms, as in an electride, count as an atom's unless the density has a maximum there."], "values": {"mean_charges_e": {"Sc": 1.33, "Mg": 0.6, "Cu": -2.82, "In": -2.23}, "mean_basin_volumes_Å3": {"Sc": 14.4, "Mg": 17.6, "Cu": 35.2, "In": 40.2}}, "structure": {"cell": {"a": 11.259, "c": 3.433}, "sites": [["Sc", "2c", 0, 0.5, 0.5], ["Sc", "8j", 0.0706, 0.2089, 0.5], ["Mg", "4g", 0.1739, 0.6739, 0], ["Cu", "4g", 0.3739, 0.8739, 0], ["In", "2a", 0, 0, 0]], "relaxed_in": "r²SCAN", "starting_structure": "a calculated one from the Alexandria database"}, "ground_state": {"method": "r²SCAN", "program": "our DFT code", "energy_above_hull_meV_per_atom": 75, "magnetic_order": "none"}, "run_times": {"this_property": ["Our DFT code, r²SCAN single point with Bader charges (20 atoms, 256 k-points): 49 s on 16 vCPUs (Intel Xeon)."]}}